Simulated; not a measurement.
{"formula": "Ca3SnO", "space_group": "Pm-3m", "property": "point defect", "of": {"defect": "interstitial O"}, "method": {"name": "HSE06 supercell at one k-point, with the atoms held where r²SCAN left them after a search in PBEsol, and corrected for its size", "program": "VASP 6.6.1, with our DFT code for the band gap and the permittivities, and pydefect 0.10.1 for the correction", "known_error": "This sort of defect wasn't checked systematically, but donors' levels deeper than 0.1 eV were 0.3 eV from measured ones on average, and anion vacancies' 0.5 eV."}, "notes": ["Charges from +2 to −2 were calculated, in a supercell of 50 atoms whose images lie 10.8 Å apart. There, at one mean-value k-point, away from Γ, VASP relaxed 16 defect structures with PBEsol, and then, with r²SCAN, the best at each charge that the defect held. A relaxation stops, often at its first step in the second functional, once it is predicted to gain under 4 meV more in the first or 8 meV in the second, and that gain is counted. One that runs out of steps may have up to 50 meV left. The size correction (after Kumagai and Oba) uses a static permittivity of 26, from our DFT code's perturbation theory with r²SCAN. That functional gives this crystal a direct gap of only 0.14 eV, so the permittivity is a rough one, from a coarse k-mesh that avoids the points of high symmetry.", "Only its likeliest places were calculated, so a lower one may have been missed. Only the nearest neighbours are listed, so longer bonds may be left out.", "The values leave out spin–orbit coupling.", "The remaining notes are on the crystal's structure and ground state.", "With spin–orbit coupling a gap in r²SCAN is usually too narrow, so it needn't be nearer the real one than the gap without."], "caution": "The crystal's structure or ground state is in some doubt; see the notes after the results.", "values": {"host_band_gap_eV": 0.37, "stable_charges": [0], "transition_levels": []}, "structure": {"cell": {"a": 4.817}, "sites": [["Ca", "3c", 0, 0.5, 0.5], ["Sn", "1a", 0, 0, 0], ["O", "1b", 0.5, 0.5, 0.5]], "relaxed_in": "r²SCAN", "starting_structure": "a measured one from the Crystallography Open Database"}, "ground_state": {"method": "r²SCAN", "program": "our DFT code", "energy_above_hull_meV_per_atom": 0, "magnetic_order": "none"}, "notes_on_the_results": {"notes": ["VASP then ran HSE06 on two of the defect's structures and on the perfect cell, with the atoms held. Those are the states that were stable in r²SCAN or might become so, and the hybrid hasn't tested any other charge. The valence-band top is the perfect cell's highest level, moved by r²SCAN's step from its k-point to the true top, and the gap of 0.4 eV is HSE06's by our DFT code.", "The defect is neutral at every Fermi level, with no level found in the gap. No positive state was found to be stable in the gap. No negative state was found to be stable in the gap (though the crossing (0/−1) lies only 0.28 eV inside the conduction band).", "Counting from the valence-band top, the study from r²SCAN's energies, in the same gap, has no level in the gap.", "At a charge of 0, it has 1 Sn at 2.20 Å and 4 Ca at 2.33 to 2.36 Å.", "The remaining notes are on the crystal's structure and ground state.", "In r²SCAN, a gap as narrow as this crystal's is often half the real one, or less."]}, "run_times": {"this_property": ["Our DFT code, HSE06 single point (5 atoms, 128 k-points): 9 s on 16 vCPUs (AMD EPYC).", "Our DFT code, HSE06 single point with band energies, 4 runs (5 atoms, 128 k-points, bands at 2 k-points): 16 to 19 s each on 16 vCPUs (AMD EPYC), summing to 69 s.", "Our DFT code, r²SCAN single point with band energies (5 atoms, 256 k-points, bands at 4 k-points): 5 s on 4 vCPUs (AMD EPYC).", "Our DFT code, r²SCAN DFPT permittivity and Born charges with their ground state (5 atoms, 5×5×5 k-mesh): 31 s on 4 vCPUs (AMD EPYC).", "Our DFT code, r²SCAN DFPT Γ-point phonons with their ground state (5 atoms, 5×5×5 k-mesh): 1.7 min on 4 vCPUs (AMD EPYC).", "pydefect, finite-size charge corrections, 17 runs: 2 to 3 s each on 4 vCPUs (AMD EPYC), summing to 35 s.", "Its runs, timed or not, include those on the perfect crystal, and the semilocal search for the defect's structures."]}}